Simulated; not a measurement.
{"material": "Fd-3m C(111) on Fm-3m TiC(100)", "what": "A dielectric film's permittivity, and the inverse capacitance of its ideal interface, calculated in r²SCAN+rVV10", "check_against_measurements": "The interface capacitance from this method failed its check against measurements, so it is only an ideal, abrupt interface's and shouldn't be taken for a real device's. On six measured capacitors it did worse than guessing, being about 60 m²/F too low for two of amorphous Al₂O₃, for which sapphire stood in, and from 7 too low to 9 too high for the others. The permittivities were far better than guessing, but also missed the bars that were set beforehand: the static one through a few crystals with soft modes, and the electronic one narrowly.", "cell": {"method": "Both lattices are from r²SCAN+rVV10 in VASP, and the electrode is strained to fit the film. This is the pair's smallest fit, whose faces needn't be those that would grow. The learned potential PET-MAD, with D3's dispersion, relaxed 32 placings and chose the endings and how the two lie. r²SCAN+rVV10 in our DFT code then relaxed the stack to 0.01 eV/Å, within any symmetry that it nearly had, and with the electrode's last 3 Å held where that potential left it. The DFT runs have no spin. It wasn't searched for unstable modes, and nothing tests whether the two would react.", "film": {"bulk_lattice_lengths_A": [3.559, 3.559, 3.559], "atoms": 115, "thickness_between_outer_atoms_A": 22.2, "plane_at_the_interface_before_relaxing": "5 C"}, "electrode": {"bulk_lattice_lengths_A": [4.326, 4.326, 4.326], "atoms": 30, "thickness_between_outer_atoms_A": 9.0, "plane_at_the_interface_before_relaxing": "3 Ti and 3 C", "strain_in_the_plane": "+0.8% and −3.0%"}, "shortest_distance_across": "1.64 Å, from the electrode's C to the film's C"}, "warnings": ["Hydrogen closes the film's outer face."], "definitions": "The permittivity is along the film's normal. For a film of thickness t, 1/C per area is t/(ε ε₀) plus this one interface's inverse capacitance, and a capacitor's other interface adds its own. t counts from where the film would begin if all its atoms had the density of its middle, and each Å by which that plane is moved into the film adds 11.29/ε m²/F. A negative value only means that the film acts thinner than t. The added oxide thickness is the same quantity in Å of SiO₂. The electrode's imperfect screening is included. A small part of that, the Fermi level's rise within its bands, was worked out from its levels outside the program. Here t counts from 0.92 Å above the electrode's highest atom. Our DFT code's own output counts t from the input's dielectric_boundary, midway between the two sides, and lacks that small part, so it prints another value.", "with_relaxed_ions": {"method": "r²SCAN+rVV10, on 6×4 k-points with 0.15 eV of Gaussian smearing. A charged sheet over the film draws in 3×10¹² electrons per cm², and the values come from a straight line through the potential's change in the film. The ions relax in its field, at 0 K, with the film free along its normal and in shear but clamped in its plane. Constant forces cancel those that the first relaxation left.", "program": "Our DFT code (PAW, 500 eV)", "known_error": "The permittivity was a median of 4% from measurements at room temperature, on 39 crystals, but four of the five measured above 30 came out 18 to 110% too high. The inverse capacitance failed its check, and in trials on about 40 stacks a thicker film, a tighter relaxation or an electrode's finer k-mesh moved it by up to 0.8 m²/F, but for one that then fell into another structure.", "warnings": ["Some of these results are doubtful; see the notes after them."], "errors_from_the_lines_bend_and_any_leak_alone": {"permittivity": 0.1, "inverse_capacitance_m2_per_F": 0.4}, "static_permittivity": 5.88, "inverse_interface_capacitance_m2_per_F": -3.5, "added_oxide_thickness_A": -1.2, "notes_on_the_results": {"warnings": ["The gate stack's results may be inaccurate because the permittivity varies by 1.8% near the middle of the film. Use a thicker film of one material."]}}, "with_frozen_ions": {"method": "r²SCAN+rVV10, on 6×4 k-points with 0.15 eV of Gaussian smearing. A charged sheet over the film draws in 3×10¹² electrons per cm², and the values come from a straight line through the potential's change in the film. The ions are frozen.", "program": "Our DFT code (PAW, 500 eV)", "known_error": "The permittivity was 5% too high on average, against 36 measured crystals. This inverse capacitance wasn't compared with measurements. A k-mesh twice as fine moved it by up to 0.3 m²/F on ten electrodes. VASP repeated it within 0.5 on five of the six stacks that had a value in both codes.", "warnings": ["Some of these results are doubtful; see the notes after them."], "errors_from_the_lines_bend_and_any_leak_alone": {"permittivity": 0.1, "inverse_capacitance_m2_per_F": 0.4}, "electronic_permittivity": 5.88, "inverse_interface_capacitance_m2_per_F": -3.1, "added_oxide_thickness_A": -1.1, "notes_on_the_results": {"warnings": ["The gate stack's results may be inaccurate because the permittivity varies by 1.8% near the middle of the film. Use a thicker film of one material."]}}, "bulk_crystal": {"method": "The dielectric response of the film's bulk crystal in r²SCAN+rVV10, along the film's normal, at 0 K and in a fixed cell", "program": "our DFT code", "known_error": "Against measurements, the electronic value was 5% too high on average (41 crystals). The static one was a median of 5% off (43), but up to 60% too high where a mode is soft, and over three times too high in rutile.", "pressure_at_this_lattice_GPa": -0.5, "static_permittivity": 5.79, "electronic_permittivity": 5.79}, "structure": {"about": "As relaxed above. The first 115 atoms are the film's.", "cell_in_the_plane_A": [[0.0, 4.359], [-6.291, -2.179]], "symbols": "C C C C C C C C C C C C C C C C C C C C C C H C C C C C C C C C C C C C C C C C C C C C C H C C C C C C C C C C C C C C C C C C C C C C H C C C C C C C C C C C C C C C C C C C C C C H C C C C C C C C C C C C C C C C C C C C C C H Ti C Ti C Ti C Ti C Ti C Ti C Ti C Ti C Ti C Ti C Ti C Ti C Ti C Ti C Ti C", "positions_A": "-4.61 -0.03 37.72; -3.35 0.70 37.23; -3.35 0.70 35.68; -4.61 1.42 35.17; -4.61 1.42 33.63; -4.61 -0.03 33.12; -4.61 -0.03 31.58; -3.35 0.70 31.06; -3.35 0.70 29.52; -4.61 1.42 29.01; -4.61 1.42 27.47; -4.61 -0.03 26.95; -4.61 -0.03 25.41; -3.35 0.70 24.90; -3.35 0.70 23.36; -4.61 1.43 22.85; -4.61 1.43 21.31; -4.61 -0.03 20.79; -4.61 -0.03 19.25; -3.35 0.70 18.76; -3.35 0.69 17.19; -4.58 1.43 16.76; -4.61 -0.03 38.82; -2.09 -0.03 37.72; -0.83 0.70 37.23; -0.83 0.70 35.68; -2.09 1.42 35.17; -2.09 1.42 33.63; -2.09 -0.03 33.12; -2.09 -0.03 31.58; -0.83 0.70 31.06; -0.83 0.70 29.52; -2.09 1.42 29.01; -2.09 1.42 27.47; -2.09 -0.03 26.95; -2.09 -0.03 25.41; -0.83 0.70 24.90; -0.83 0.70 23.36; -2.09 1.43 22.85; -2.09 1.43 21.31; -2.09 -0.03 20.79; -2.08 -0.03 19.25; -0.82 0.70 18.73; -0.84 0.70 17.14; -2.11 1.43 16.76; -2.09 -0.03 38.82; -3.35 2.15 37.72; -2.09 2.88 37.23; -2.09 2.88 35.68; -3.35 -0.75 35.17; -3.35 -0.75 33.63; -3.35 2.15 33.12; -3.35 2.15 31.58; -2.09 2.88 31.06; -2.09 2.88 29.52; -3.35 -0.75 29.01; -3.35 -0.75 27.47; -3.35 2.15 26.95; -3.35 2.15 25.41; -2.09 2.88 24.90; -2.09 2.88 23.36; -3.35 -0.75 22.85; -3.35 -0.75 21.30; -3.35 2.15 20.80; -3.35 2.15 19.26; -2.08 2.88 18.75; -2.11 2.87 17.20; -3.35 -0.76 16.74; -3.35 2.15 38.82; -5.86 -2.21 37.72; -4.61 -1.48 37.23; -4.61 -1.48 35.68; -5.86 -0.75 35.17; 0.43 1.42 33.63; 0.43 -0.03 33.12; 0.43 -0.03 31.58; -4.61 -1.48 31.06; -4.61 -1.48 29.52; 0.43 1.42 29.01; 0.43 1.42 27.47; 0.43 -0.03 26.95; 0.43 -0.03 25.41; -4.61 -1.48 24.90; -4.61 -1.48 23.36; -5.86 -0.76 22.85; -5.86 -0.76 21.31; 0.42 -0.03 20.79; 0.42 -0.03 19.24; -4.61 -1.48 18.75; -4.59 -1.49 17.20; -5.82 -0.76 16.61; -5.86 -2.21 38.82; -0.83 2.15 37.72; -5.86 0.70 37.23; -5.86 0.70 35.68; -0.83 3.60 35.17; -0.83 3.60 33.63; -0.83 2.15 33.12; -0.83 2.15 31.58; -5.86 0.70 31.06; -5.86 0.70 29.52; -0.83 3.60 29.01; -0.83 3.60 27.47; -0.83 2.15 26.95; -0.83 2.15 25.41; 0.43 2.88 24.90; 0.43 2.88 23.36; -0.83 3.60 22.85; -0.83 3.60 21.31; -0.83 2.15 20.79; -0.83 2.15 19.24; 0.42 2.88 18.73; -5.86 0.70 17.13; -0.88 3.60 16.61; -0.83 2.15 38.82; -1.26 1.43 6.10; -1.26 3.61 6.00; -1.26 3.62 8.21; -1.26 1.43 8.19; -1.26 1.43 10.35; -1.26 3.61 10.38; -1.25 3.61 12.48; -1.25 1.43 12.56; -1.29 1.42 14.66; -1.22 3.61 15.00; -5.45 1.43 6.10; -5.45 -0.74 6.00; -5.45 -0.74 8.21; -5.45 1.43 8.19; -5.45 1.43 10.35; -5.45 -0.75 10.38; -5.46 -0.75 12.48; -5.46 1.43 12.56; -5.42 1.42 14.65; -5.48 -0.75 15.00; -3.35 -0.75 6.10; -3.35 1.43 6.00; -3.35 1.44 8.21; -3.35 -0.75 8.19; -3.35 -0.74 10.34; -3.35 1.44 10.36; -3.35 1.44 12.51; -3.35 -0.74 12.53; -3.35 -0.73 14.60; -3.35 1.47 14.66"}, "run_times": ["structure search with the learned potential PET-MAD and D3 (145 atoms): 537 s on 16 vCPUs (AMD EPYC).", "r²SCAN+rVV10 relaxation of the stack in our DFT code (145 atoms): 326 s on 16 vCPUs (AMD EPYC).", "r²SCAN+rVV10 gating of the stack with frozen ions in our DFT code (145 atoms): 341 s on 16 vCPUs (AMD EPYC).", "r²SCAN+rVV10 gating of the stack with relaxed ions in our DFT code (145 atoms): 508 s on 32 vCPUs (AMD EPYC).", "r²SCAN+rVV10 dielectric response of the bulk crystal in our DFT code (2 atoms): 11 s on 16 vCPUs (AMD EPYC)."]}